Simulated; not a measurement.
{"formula": "KCoCdH6", "space_group": "P312", "property": "relaxed structure and formation energy", "method": {"name": "r²SCAN", "program": "dft", "known_error": "On compounds other than oxides and halides in our tests, it missed measured formation enthalpies by 0.06 eV per atom and volumes by 1.6% on average. Its competing phases and elements may have used any of our builds. Put on one zero, their energies agreed within 0.13 meV per atom in nine of ten, but about one magnetic run in fifty ended in another state."}, "notes": ["A learned potential took the relaxation's first steps, and DFT finished it. No distortion of lower symmetry was looked for, except any that an order of spins or orbitals brings, so the crystal may be unstable against one.", "The hull is built from a list of measured and predicted phases of these elements, in the same method. Most of those were relaxed by a learned potential and then loosely by DFT, which in a few left the potential's cell as it was.", "In our tests the cohesive energies of 22 transition metals missed by 0.4 eV per atom on average, and a compound carries its elements' errors in proportion.", "The formation energy leaves out zero-point energy, which matters with so much hydrogen.", "Our list of phases has no other structure of this formula, so none was compared.", "The gap in r²SCAN is typically 20 to 30% too narrow, by our tests.", "r²SCAN puts the magnetic metals Cr, Fe and Co too low in energy beside many of their compounds, so this crystal's energy above the hull may be too high."], "values": {"formation_energy_eV_per_atom": -0.124, "energy_above_hull_meV_per_atom": 6, "cohesive_energy_eV_per_atom": 2.42, "band_gap_eV": 2.24, "gap_is_direct": true, "least_direct_gap_eV": 2.24, "density_g_per_cm3": 3.34, "volume_Å3_per_atom": 11.96, "magnetic_order": "none", "dimensions_of_bonding": 3, "is_polar": false, "nearest_neighbours_Å": {"Co–H": 1.54, "Cd–H": 2.04, "K–H": 2.55}, "neighbours": {"K": "6 H at 2.55 Å", "Co": "6 H at 1.54 Å and 3 Cd at 2.73 Å [CoH₆ octahedron, angles 85 to 96°]", "Cd": "6 H at 2.04 Å and 3 Co at 2.73 Å", "H": "1 Co at 1.54 Å, 1 Cd at 2.04 Å and 1 K at 2.55 Å"}, "shortest_distances_of_other_pairs_Å": {"K–Co": 3.9, "K–Cd": 3.9}, "lowest_mixture_of_other_formulas": [{"formula": "K2CoH7", "space_group": "P4_2nm", "share_of_atoms": 0.513, "formation_energy_eV_per_atom": -0.233, "structure_is_from": "our own calculations"}, {"formula": "H2", "share_of_atoms": 0.308}, {"formula": "KCd13", "space_group": "Fm-3c", "share_of_atoms": 0.12, "formation_energy_eV_per_atom": -0.087, "structure_is_from": "the Materials Project"}, {"formula": "Co", "share_of_atoms": 0.06}], "energy_above_that_mixture_meV_per_atom": 6}, "structure": {"cell": {"a": 4.724, "c": 5.567}, "sites": [["K", "1a", 0, 0, 0], ["Co", "1d", "1/3", "2/3", 0.5], ["Cd", "1f", "2/3", "1/3", 0.5], ["H", "6l", 0.0811, 0.4126, 0.3271]], "relaxed_in": "r²SCAN", "before_relaxation": {"source": "a calculated one from the Alexandria database", "space_group": "P312", "cell": {"a": 4.733, "c": 5.534}, "sites": [["K", "1a", 0, 0, 0], ["Co", "1d", "1/3", "2/3", 0.5], ["Cd", "1f", "2/3", "1/3", 0.5], ["H", "6l", 0.0852, 0.4121, 0.3229]]}}, "notes_on_the_results": {"notes": ["Through its 6 H, Co shares edges with 3 Cd. Through its 6 H, Cd shares edges with 3 Co. That count leaves out K.", "The formation energy is relative to bcc K, ferromagnetic fcc Co (lower in r²SCAN than its usual form), hcp Cd and H₂ molecules.", "No moments survive from a start with parallel spins.", "The band gap is direct, at a point near k = (0.33, 0.33, 0.42). The valence bands are as high at a point near k = (0.33, 0.33, 0.08), to within 0.01 eV. Here k is in the reciprocal axes of the conventional cell."]}, "run_times": {"relaxation_and_ground_state": ["The learned potential PET-OMat, first guess at the structure, which DFT may not use (9 atoms): 8 s on 4 vCPUs (AMD EPYC).", "r²SCAN single point, 2 runs (9 atoms): 10 s (100 k-points, spin-polarised) and 11 s (448 k-points) on 4 vCPUs (Intel Xeon).", "r²SCAN relaxation (9 atoms, 100 k-points, 6 steps): 11 s on 4 vCPUs (Intel Xeon).", "r²SCAN single point with band energies, 2 runs (9 atoms, 100 k-points): 7 s (bands at 21 k-points) and 10 s (bands at 97 k-points) on 4 vCPUs (Intel Xeon).", "Together these used 3.8 vCPU-minutes."]}}